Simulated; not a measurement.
{"formula": "Ba2Mg3AgGe4", "space_group": "P-4m2", "property": "vacancy", "of": {"defect": "Ba vacancy", "charge": 0}, "method": {"name": "r²SCAN supercell, relaxed in a fixed cell", "program": "dft", "known_error": "In 25 pure metals the vacancy's energy was 0.3 eV from the measured one on average and up to 1.1 eV off; no alloy or metallic compound was checked, and of magnetic compounds only two oxides, whose O vacancies were 0.3 and 0.9 eV too high."}, "notes": ["It is in a supercell of 50 atoms that repeats every 10.4 Å.", "In the compound the chemical potential of Ba is at most its element's, and wherever it is lower, the vacancy costs less by as much."], "structure": {"cell": {"a": 4.664, "c": 11.193}, "sites": [["Ba", "2g", 0, 0.5, 0.2477], ["Mg", "1a", 0, 0, 0], ["Mg", "2g", 0, 0.5, 0.629], ["Ag", "1b", 0.5, 0.5, 0], ["Ge", "1c", 0.5, 0.5, 0.5], ["Ge", "1d", 0, 0, 0.5], ["Ge", "2g", 0, 0.5, 0.8704]], "relaxed_in": "r²SCAN", "starting_structure": "a calculated one from the Alexandria database"}, "values": {"formation_energy_with_its_atom_put_in_its_element_eV": 3.11, "the_same_with_no_atom_moved_eV": 4.12, "element_as": "bcc Ba (space group Im-3m)", "change_of_net_moment_muB": 0.0}, "ground_state": {"method": "r²SCAN", "program": "dft", "energy_above_hull_meV_per_atom": 88, "magnetic_order": "none"}, "notes_on_the_results": {"notes": ["Relaxing moves the nearest atoms: 9 Ge by 0.04 to 0.33 Å outwards; 6 Mg by 0.23 to 0.71 Å inwards; 2 Ag by 0.03 Å inwards. The distances that shorten by 0.4 Å or more, to under 3.6 Å, are 4 Ge–Ge from 3.30 to 2.67 Å and 1 Ge–Ge from 3.30 to 2.88 Å.", "A learned potential (PET-OMat) gave DFT its first guess. It finds the crystal itself ready to distort, which may be its own error, so it didn't look for other minima, and one may be lower. From the undistorted crystal, DFT reached the same energy."]}, "run_times": {"this_property": ["The learned potential PET-OMat, relaxations of a supercell with a vacancy (49 atoms, 1 defect position): 31 s on 16 vCPUs (AMD EPYC).", "r²SCAN relaxation in a fixed cell, 3 runs (18 k-points): from 93 s (50 atoms, 7 steps) to 2.8 min (49 atoms, 6 steps) on 16 vCPUs (Intel Xeon), summing to 6.4 min.", "r²SCAN single point, 7 runs: from 23 s (49 atoms, 18 k-points) to 4.9 min (50 atoms, 144 k-points) on 16 vCPUs, summing to 14 min.", "r²SCAN single point, 2 runs (10 atoms): 23 s (90 k-points) and 2.3 min (720 k-points) on 4 vCPUs (AMD EPYC).", "Together these used 5.8 vCPU-hours.", "Its runs, timed or not, include those on the perfect crystal, but not any shared ones behind its element's energy."]}}